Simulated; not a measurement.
{"formula": "Ba3MnNpS6", "space_group": "R-3c", "property": "refractive index and optical absorption", "method": {"name": "r²SCAN+rVV10 by independent particles, moved to HSE06's gap, without excitons, local fields, phonons or spin–orbit coupling", "program": "dft"}, "notes": ["HSE06 can hold up moments and open a false gap in a compound that is really a metal, as many with one d electron or a mixed valence are.", "The remaining notes are on the crystal's structure and ground state.", "A partly filled 5f shell has several states in r²SCAN, and a calculation can end in one that is up to 0.1 eV per atom above the lowest, with another gap and another ranking of the magnetic orders.", "The ground state's moments on neptunium are the spins alone, without the orbital moments that spin–orbit coupling brings. The real moments on neptunium, and their order, may be quite different, or they may vanish.", "r²SCAN puts the filled 5f levels of neptunium too high and the empty ones too low, so the real gap may be much wider than r²SCAN's.", "r²SCAN+rVV10 can choose the wrong magnetic order, or give one to a crystal that really has none."], "caution": "Some of these results are doubtful; see the notes after them.", "structure": {"cell": {"a": 12.047, "c": 13.569}, "sites": [["Ba", "18e", 0.3811, 0, 0.25], ["Mn", "6b", 0, 0, 0], ["Np", "6a", 0, 0, 0.25], ["S", "36f", 0.0283, 0.1816, 0.3823]], "relaxed_in": "r²SCAN+rVV10", "starting_structure": "a guess, made by putting other elements into another crystal's structure, and relaxing or resizing it with learned potentials"}, "values": {"refractive_index_at_589_nm": null, "onset_of_direct_absorption_at_1_per_μm_eV": null}, "ground_state": {"method": "r²SCAN+rVV10", "program": "dft", "energy_above_hull_meV_per_atom": 0, "magnetic_order": "antiferromagnetic"}, "notes_on_the_results": {"notes": ["The DFT code lacked the memory to interpolate this spectrum, and summed it over its coarse mesh of k-points alone, so its values can be far off.", "The DFT code lacked the memory to interpolate between k-points, and summed over this coarse mesh's own, so these values can be far off. So none of the figures in these notes is given as a value.", "Optical spectrum by independent particles, in the DFT code with r²SCAN+rVV10, without excitons, local fields, phonons or spin–orbit coupling. Every transition is moved up by 1.18 eV, which makes the least direct gap 1.67 eV, as in HSE06. That is also its band gap.", "The transition across r²SCAN+rVV10's least direct gap is forbidden or nearly so: its Kane energy 2|p|²/m is under 0.01 eV. The first one at that point whose mean Kane energy is 1 eV or more lies 2.44 eV higher.", "Averaged over polarisations, absorption reaches 1 per μm (10⁴ cm⁻¹) at 1.72 eV, which is 0.05 eV above the band gap of 1.67 eV, and 10 per μm at 3.33 eV. At 589 nm (2.10 eV) it is 9.3 per μm.", "Some polarisation reaches 1 per μm at 1.70 eV, and at 1.88 eV all of them do, a spread of 0.18 eV. By axis, it is first reached at 1.71 eV across c and 1.85 eV along c.", "Up to 9 eV, the mean ε₂, smoothed by 0.1 eV, has peaks of 1.8 at 2.1 eV, 2.7 at 3.5 eV, 6.2 at 6.1 eV and 8.5 at 7.8 eV.", "With the ions held, the mean permittivity is 5.78 in the static limit, for a long-wave index of 2.40 and a birefringence of 0.191. At 589 nm the mean refractive index is 2.43 (2.44 across c and 2.55 along c), with a birefringence of 0.212. That photon's energy lies above the direct gap, so the index there is the real part of a complex one, and can change fast with the wavelength. The mean index doesn't rise from 656 nm to 486, where it is 2.77 and 2.50, so it has no Abbe number.", "Sunlight (AM1.5G) offers 23.3 mA/cm² above the band gap of 1.67 eV, of which a film 500 nm thick on a mirror, with no reflection at its front, absorbs 19.4. With only the radiative loss of a perfect absorber with that gap, the film's efficiency would be 24.5%.", "The shift exceeds the gap that it corrects, so the strength of the absorption near the edge is uncertain. In a magnet one shift for all transitions is crude, and those within an ion's own shell, which colour many such crystals, are missing. With Np, spin–orbit coupling could lower the edge by anything from almost nothing to about 1.2 eV, and no value from this spectrum is corrected for that. If p, d or f levels of Np form a band edge, spin–orbit coupling mixes them, which can brighten a weak or forbidden transition, though not one that parity forbids, and can shrink the spread between polarisations. r²SCAN+rVV10 misplaces the f levels of Np, so the transitions from or to them are unreliable.", "The order of its spins splits polarisations that the given structure makes alike, so the spread of the onsets is unsure, and the birefringence may owe something to that order.", "The remaining notes are on the crystal's structure and ground state.", "The ground state's band edges weren't searched for again with spin–orbit coupling, so its gap with that may be too wide."], "on_the_method": {"known_error": "Our tests don't cover a spectrum that fails its checks."}}, "run_times": {"this_property": ["HSE06 single point with band energies, with its SCF unconverged, 2 runs (44 atoms, 4 k-points, bands at 6 k-points, spin-polarised): 6.0 to 8.8 min each on 32 vCPUs (Intel Xeon).", "PBEsol+U single point, 2 runs (44 atoms, 4 k-points, spin-polarised): 1.8 to 8.6 min each on 4 vCPUs (Intel Xeon).", "PBEsol+U search for the lowest filling of the orbitals (44 atoms, 4 k-points, spin-polarised, light settings): 4.0 min on 16 vCPUs (Intel Xeon).", "HSE06 single point with band energies (44 atoms, 4 k-points, bands at 6 k-points, spin-polarised): 65 min on 32 vCPUs (Intel Xeon).", "r²SCAN+rVV10 single point with independent-particle optics, 2 runs (44 atoms, 54 k-points, spin-polarised): 3.0 min (1 k-point for the optics, 183 empty bands) and 15 min (332 empty bands) on 16 vCPUs.", "Together these used 49 vCPU-hours."]}}